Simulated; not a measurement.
{"formula": "Pd2MnSn", "space_group": "Fm-3m", "property": "relaxed structure and ground state", "method": {"name": "r²SCAN+D4", "program": "dft", "in_general": "The crystal is relaxed with density functional theory in a plane-wave PAW code, using r²SCAN+D4, with spin. That is r²SCAN, a meta-GGA functional, with the D4 correction for dispersion forces. DFT starts from a learned potential's guess (PET-MAD or PET-OMat) where that lies near the starting structure, and from the starting structure too where the guess goes far. A few collinear magnetic orders are tried wherever a moment survives, and the relaxation keeps the starting symmetry unless such an order lowers it. All this is at 0 K, for perfectly ordered crystals, without zero-point energy, spin–orbit coupling or a Hubbard U. D4 adds an attraction between pairs of atoms, whose strength goes by their elements, their numbers of neighbours and their estimated charges, and a term for triples. For many elements the pairs' strength can change abruptly with the number of neighbours, which put steps of up to 40 meV per atom in the energies of their measured crystals as we scaled the cells. Such steps turned up with Be, Na, Mg, K, Ca, Cr, Mn, Fe, Co, Ni, Rb, Sr, Tc, Ru, Pd, In, Sn, Cs, Ba, Eu, Re, Os, Tl and Pb, though seldom with some of them. Smaller ones, of up to about 7 meV per atom, also turned up with some of the other elements, most often Mo and W.", "caveats": ["Grey tin, the reference for Sn, really lies about 0.02 eV per atom below white tin, the metal (Mehl et al., arXiv:2010.07168), and r²SCAN makes that 0.13. So a metal's formation energy can be about 0.1 eV too high for each Sn atom, as our fit to measured intermetallics also finds, with a wide scatter. That changes its energy above competing phases only as far as elemental Sn is one of those competing phases.", "In our tests, without D4, r²SCAN made most magnetic metals' net moments too large, a few by over half. A weak moment can be several times too large, and even a large one may not be real."]}, "notes": ["Grey tin, the reference for Sn, really lies about 0.02 eV per atom below white tin, the metal (Mehl et al., arXiv:2010.07168), and r²SCAN makes that 0.13. So a metal's formation energy can be about 0.1 eV too high for each Sn atom, as our fit to measured intermetallics also finds, with a wide scatter. That changes its energy above competing phases only as far as elemental Sn is one of those competing phases.", "In our tests, without D4, r²SCAN made most magnetic metals' net moments too large, a few by over half. A weak moment can be several times too large, and even a large one may not be real.", "The dispersion term of r²SCAN+D4 can change abruptly with an atom's number of neighbours. As we scaled measured crystals' cells, this put steps of up to 36 meV per atom in the energies of some with Mn, and of up to 23 meV per atom in the energies of some with Pd, and of up to 7 meV per atom in the energies of some with Sn. We didn't check this crystal or its elements' references for such a step. One could make its cell and energy wrong."], "structure": {"cell": {"a": 6.37}, "sites": [["Pd", "8c", 0.25, 0.25, 0.25], ["Mn", "4a", 0, 0, 0], ["Sn", "4b", 0.5, 0.5, 0.5]], "relaxed_in": "r²SCAN+D4", "starting_structure": "a measured one from the Crystallography Open Database", "before_relaxation": {"space_group": "Fm-3m", "cell": {"a": 6.383}, "sites": [["Pd", "8c", 0.25, 0.25, 0.25], ["Mn", "4a", 0, 0, 0], ["Sn", "4b", 0.5, 0.5, 0.5]]}}, "values": {"volume_Å3_per_atom": 16.15, "density_g_per_cm3": 9.93, "formation_energy_eV_per_atom": -0.547, "band_gap_eV": 0.0, "magnetic_order": "ferromagnetic", "net_spin_moment_μB_per_formula_unit": 4.37, "largest_atomic_spin_moment_μB": 4.19}, "measured": ["Measured at an unlisted temperature: a = 6.383 Å (Physica Status Solidi, Sectio A: Applied Research 3, 959, 1970; COD 1538726). The relaxed volume is 0.6% smaller."], "notes_on_the_results": {"notes": ["Relaxed Pd₂MnSn: space group Fm-3m, 4 atoms in the primitive cell, 16.15 Å³ per atom, 9.93 g/cm³", "Neighbours: Pd has 4 Mn at 2.76 Å, 4 Sn at 2.76 Å and 6 Pd at 3.18 Å. Mn has 8 Pd at 2.76 Å and 6 Sn at 3.18 Å. Sn has 8 Pd at 2.76 Å and 6 Mn at 3.18 Å.", "Formation energy: −0.547 eV per atom, from fcc Pd (space group Fm-3m, ferromagnetic in r²SCAN+D4, unlike the real metal; the moments lower it by about 10 meV per atom), antiferromagnetic δ-Mn (space group Im-3m, not its usual form) and grey Sn (space group Fd-3m).", "Magnetism: ferromagnetic, with a net moment of 4.37 μB per formula unit (μ₀M = 0.787 T). The moments within atomic spheres, whose radii are about 0.4 of each atom's shortest bond and so grow with it, are Pd 0.08, Mn 4.19, Sn −0.04 μB.", "This is the lowest state found from five collinear starts. On the structure relaxed from parallel spins, rougher runs with fewer k-points give the states these energies in meV per Mn, by the share of Mn–Mn pairs that are opposed: parallel, 0; 1/4 at 4.50 Å and half at 6.37 Å, +22; 2/3 at 4.50 Å and 1/3 at 6.37 Å, +27; half at 4.50 Å and all at 6.37 Å, +34. With each relaxed and with the full k-points, the best other state of short period lies 41 meV per Mn higher. An order that turns over less often, as with two layers up and two down, or unevenly, as with one spin in four, lies closer to parallel spins, at +26 meV per Mn with the full k-points, but isn't counted as the best other state. The list leaves out further states, from +49 up.", "Band gap (r²SCAN+D4): none, so it is a metal. The density of states at the Fermi level, averaged over about 0.1 eV, is 0.37 per eV per atom. Its spin polarisation is 11%, in favour of the minority spin."]}, "run_times": {"this_calculation": ["r²SCAN+D4 single point, 6 runs (spin-polarised): from 4 s (4 atoms, 5×5×5 k-mesh) to 18 s (16 atoms, 128 k-points, light settings) on 4 vCPUs (AMD EPYC), summing to 62 s.", "r²SCAN+D4 single point, 2 runs (spin-polarised): 18 s (16 atoms, 1,024 k-points) and 29 s (8 atoms, 864 k-points) on 16 vCPUs.", "r²SCAN+D4 relaxation (4 atoms, 8×8×8 k-mesh, spin-polarised, 5 steps): 7 s on 4 vCPUs (AMD EPYC).", "r²SCAN+D4 relaxation, 4 runs (spin-polarised): from 5 s (4 atoms, 15×15×15 k-mesh, 4 steps) to 20 s (8 atoms, 864 k-points, 4 steps) on 16 vCPUs, summing to 41 s.", "r²SCAN+D4 single point with band energies (4 atoms, 16×16×16 k-mesh, bands at 132 k-points, spin-polarised): 12 s on 4 vCPUs (AMD EPYC).", "Together these used 29 vCPU-minutes."]}}